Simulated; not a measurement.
{"formula": "KCu2CrCl8", "space_group": "P-1", "property": "Bader charges", "method": {"name": "r²SCAN+U+rVV10 (U = 3 eV on Cu and 1 eV on Cr), with Bader's analysis of the density", "program": "our DFT code", "known_error": "In our tests on over 100 crystals, our DFT code's and VASP's mean charges of an element differed by 0.01 e in the median, and by about 0.3 e at most, in perchlorates, where our DFT code's match a calculation with all the electrons."}, "notes": ["Sites are numbered by element in the order of the structure's list, and are given only where an element's atoms differ by 0.05 e or more.", "A Bader charge is not an oxidation state: in a salt it's usually smaller, and in an alloy it also counts how the atoms share the space.", "Our own script averages the atoms' charges, and gives any maximum of the density on a bond between two like atoms of a non-metal or metalloid to those atoms.", "The remaining notes are on the crystal's structure and ground state.", "In our tests on five chlorides and bromides, the gap in r²SCAN with a U was up to 1.5 eV too narrow.", "r²SCAN+U+rVV10 can choose the wrong magnetic order, or give one to a crystal that really has none."], "structure": {"cell": {"a": 5.87, "b": 6.396, "c": 8.234, "alpha": 71.1, "beta": 80.51, "gamma": 85.47}, "sites": [["K", "1a", 0, 0, 0], ["Cu", "2i", 0.4337, 0.4934, 0.2085], ["Cr", "1g", 0, 0.5, 0.5], ["Cl", "2i", 0.1396, 0.4947, 0.7557], ["Cl", "2i", 0.2763, 0.23, 0.4568], ["Cl", "2i", 0.2722, 0.7594, 0.3275], ["Cl", "2i", 0.4942, 0.7588, 0.9388]], "relaxed_in": "r²SCAN+U+rVV10 (U = 3 eV on Cu and 1 eV on Cr)", "starting_structure": "a calculated one from the Alexandria database"}, "values": {"mean_charges_e": {"K": 0.89, "Cu": 1.01, "Cr": 1.66, "Cl": -0.57}, "charges_of_unlike_sites_e": {"Cl1": -0.66, "Cl2": -0.54, "Cl3": -0.55, "Cl4": -0.54}, "mean_basin_volumes_Å3": {"K": 22.5, "Cu": 11.4, "Cr": 9.0, "Cl": 28.6}}, "ground_state": {"method": "r²SCAN+U+rVV10", "program": "our DFT code", "energy_above_hull_meV_per_atom": 36, "magnetic_order": "antiferromagnetic"}, "run_times": {"this_property": ["Our DFT code, r²SCAN+U+rVV10 single point with Bader charges (24 atoms, 80 k-points, spin-polarised): 1.7 min on 16 vCPUs (Intel Xeon)."]}}